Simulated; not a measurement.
{"formula": "Ba3Ti4Ta4O21", "space_group": "C2/c", "property": "relaxed structure and formation energy", "method": {"name": "r²SCAN", "program": "dft", "known_error": "On oxides and halides in our tests, it missed measured formation enthalpies by 0.07 eV per atom and volumes by 1% on average. Its competing phases and elements may have used any of our builds. Put on one zero, their energies agreed within 0.13 meV per atom in nine of ten, but about one magnetic run in fifty ended in another state."}, "notes": ["A learned potential took the relaxation's first steps, and DFT finished it. No distortion of lower symmetry was looked for, except any that an order of spins or orbitals brings, so the crystal may be unstable against one.", "The values with spin–orbit coupling rest on a further run, with no atom moved. All the others leave it out.", "The hull is built from a list of measured and predicted phases of these elements, in the same method. Most of those were relaxed by a learned potential and then loosely by DFT, which in a few left the potential's cell as it was.", "In our tests the cohesive energies of 22 transition metals missed by 0.4 eV per atom on average, and a compound carries its elements' errors in proportion.", "A label such as Ba1 counts that element's sites, in the structure's order.", "The formation energy is relative to bcc Ba, ω-Ti (lower in r²SCAN than its usual form), bcc Ta and O₂ molecules.", "Our list of phases has no other structure of this formula, so none was compared.", "The relaxed crystal is itself among the listed phases, one from the Materials Project.", "The gap in r²SCAN is typically 20 to 30% too narrow, by our tests."], "values": {"formation_energy_eV_per_atom": -3.332, "energy_above_hull_meV_per_atom": 0, "cohesive_energy_eV_per_atom": 6.97, "band_gap_eV": 2.73, "gap_is_direct": true, "least_direct_gap_eV": 2.73, "density_g_per_cm3": 6.6, "volume_Å3_per_atom": 13.07, "magnetic_order": "none", "formation_energy_with_spin_orbit_eV_per_atom": -3.33, "band_gap_with_spin_orbit_eV": 2.73, "least_direct_gap_with_spin_orbit_eV": 2.73, "dimensions_of_bonding": 3, "is_polar": false, "nearest_neighbours_Å": {"Ti–O": 1.84, "Ta–O": 1.9, "Ba–O": 2.75}, "neighbours": {"Ba1 and Ba2": "12 O at 2.75 to 3.21 Å [more O from 3.46 Å]", "Ti1 and Ti2": "6 O at 1.84 to 2.09 Å [TiO₆ octahedron, uneven bonds, angles 76 to 102°]", "Ta1 and Ta2": "6 O at 1.90 to 2.05 Å [TaO₆ octahedron, angles 77 to 103°]", "O1": "2 Ti at 1.84 Å (159° apart) and 2 Ba at 3.13 Å", "O2 and O5": "1 Ta at 2.03 to 2.05 Å, 2 Ti at 2.00 to 2.08 Å and 1 Ba at 2.76 to 2.78 Å", "O3, O4, O8 and O10": "1 Ti at 1.88 to 1.91 Å, 1 Ta at 1.96 to 1.98 Å (Ti–O–Ta 138 to 143°) and 2 Ba at 2.82 to 3.16 Å", "O6": "1 Ta at 2.01 Å, 2 Ti at 2.07 and 2.09 Å and 1 Ba at 2.75 Å", "O7": "1 Ti at 1.87 Å, 1 Ta at 1.90 Å (Ti–O–Ta 157°) and 2 Ba at 3.17 and 3.21 Å", "O9 and O11": "2 Ta at 1.95 to 2.01 Å (139° apart) and 2 Ba at 2.82 to 3.14 Å"}, "shortest_distances_of_other_pairs_Å": {"Ti–Ta": 3.12, "Ti–Ti": 3.15, "Ba–Ti": 3.61, "Ba–Ta": 3.71, "Ta–Ta": 3.71}, "lowest_mixture_of_other_formulas": [{"formula": "BaTa2O6", "space_group": "Pbam", "share_of_atoms": 0.562, "formation_energy_eV_per_atom": -3.283, "structure_is_by_analogy": true}, {"formula": "Ba2Ti9O20", "space_group": "P-1", "share_of_atoms": 0.291, "formation_energy_eV_per_atom": -3.375, "structure_is_from": "the Materials Project"}, {"formula": "Ba4Ti13O30", "space_group": "Cmce", "share_of_atoms": 0.147, "formation_energy_eV_per_atom": -3.389, "structure_is_from": "the Materials Project"}], "energy_above_that_mixture_meV_per_atom": -6}, "structure": {"cell": {"a": 15.644, "b": 9.068, "c": 11.791, "beta": 90.06}, "sites": [["Ba", "4e", 0, 0.0904, 0.25], ["Ba", "8f", 0.2, 0.2953, 0.7503], ["Ti", "8f", -0.0001, 0.2536, 0.9038], ["Ti", "8f", 0.1228, 0.3751, 0.4067], ["Ta", "8f", 0.1194, 0.3785, 0.0931], ["Ta", "8f", 0.1657, 0.0042, 0.4997], ["O", "4e", 0, 0.7093, 0.25], ["O", "8f", -0.0002, 0.2946, 0.4263], ["O", "8f", 0.0833, 0.1029, 0.902], ["O", "8f", 0.0857, 0.1044, 0.6019], ["O", "8f", 0.1013, 0.3991, 0.5732], ["O", "8f", 0.101, 0.3982, 0.9253], ["O", "8f", 0.1008, 0.3993, 0.2519], ["O", "8f", 0.1557, 0.1744, 0.3976], ["O", "8f", 0.1579, 0.1739, 0.1011], ["O", "8f", 0.2395, 0.426, 0.4023], ["O", "8f", 0.2413, 0.4272, 0.1013]], "relaxed_in": "r²SCAN", "before_relaxation": {"source": "a calculated one from the Materials Project", "space_group": "C2/c", "cell": {"a": 15.795, "b": 9.157, "c": 11.929, "beta": 90.03}, "sites": [["Ba", "4e", 0, 0.0913, 0.25], ["Ba", "8f", 0.2014, 0.2961, 0.7503], ["Ti", "8f", 0.0001, 0.2544, 0.9034], ["Ti", "8f", 0.123, 0.376, 0.4067], ["Ta", "8f", 0.1189, 0.3797, 0.093], ["Ta", "8f", 0.1654, 0.0036, 0.4999], ["O", "4e", 0, 0.7077, 0.25], ["O", "8f", 0.0001, 0.297, 0.4262], ["O", "8f", 0.0841, 0.1041, 0.9014], ["O", "8f", 0.0845, 0.1038, 0.6007], ["O", "8f", 0.1013, 0.3988, 0.5737], ["O", "8f", 0.1012, 0.3986, 0.9255], ["O", "8f", 0.1018, 0.3986, 0.2521], ["O", "8f", 0.156, 0.1753, 0.3995], ["O", "8f", 0.1567, 0.1743, 0.1006], ["O", "8f", 0.2399, 0.4278, 0.4018], ["O", "8f", 0.2411, 0.4279, 0.1004]]}}, "notes_on_the_results": {"notes": ["Through its 12 O, Ba1 shares faces with 2 Ti and 2 Ta, edges with 4 Ba, 2 Ti and 4 Ta, and corners with 2 Ba and 2 Ti. Through its 12 O, Ba2 shares faces with 3 Ti and 1 Ta, edges with 4 Ba, 1 Ti and 5 Ta, and corners with 2 Ba, 1 Ti and 1 Ta. Through its 6 O, Ti1 shares faces with 2 Ba, edges with 1 Ba, 1 Ti and 1 Ta, and corners with 1 Ba, 2 Ti (Ti–O–Ti 137 to 159°) and 3 Ta. Through its 6 O, Ti2 shares faces with 2 Ba, edges with 1 Ba, 1 Ti and 1 Ta, and corners with 1 Ba, 1 Ti (Ti–O–Ti 137°) and 4 Ta. Through its 6 O, Ta1 shares faces with 2 Ba, edges with 1 Ba and 2 Ti, and corners with 1 Ba, 3 Ti and 2 Ta (Ta–O–Ta 139°). Through its 6 O, Ta2 shares edges with 6 Ba, and corners with 4 Ti and 2 Ta (Ta–O–Ta 139°).", "No moments survive from a start with parallel spins.", "The band gap is direct, at Γ."]}, "run_times": {"relaxation_and_ground_state": ["The learned potential PET-MAD, first guess at the structure, which DFT may not use (64 atoms): 20 s on 4 vCPUs (AMD EPYC).", "r²SCAN single point, 3 runs (64 atoms): from 9 s (9 k-points) to 25 s (18 k-points, spin-polarised) on 16 vCPUs (AMD EPYC), summing to 51 s.", "r²SCAN relaxation (64 atoms, 18 k-points, 6 steps): 33 s on 16 vCPUs (Intel Xeon).", "r²SCAN single point with band energies, 2 runs (64 atoms, 18 k-points): 17 s (bands at 5 k-points) and 47 s (bands at 38 k-points) on 16 vCPUs (Intel Xeon).", "r²SCAN+SOC single point with band energies (64 atoms, 9 k-points, bands at 9 k-points): 42 s on 16 vCPUs (AMD EPYC).", "Together these used 52 vCPU-minutes."]}}